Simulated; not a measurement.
{"formula": "Pb4O2(SO4)(OH)2", "space_group": "P-1", "property": "electric field gradients and quadrupole couplings", "method": {"name": "r²SCAN+rVV10", "program": "dft", "known_error": "In our tests on 74 crystals, 83 quadrupole couplings of various elements lay typically 10% from the measured ones, and within 25% four times in five, though small ones can be far off."}, "notes": ["The gradients are for atoms at rest. Vzz is the tensor's principal value of largest size. A coupling is the size of eQVzz/h, for the isotope's tabulated quadrupole moment Q (Stone, IAEA, INDC(NDS)-0833, 2021). A site's number counts its element's sites in the structure's order.", "Spin–orbit coupling is left out, which can move the gradients at and beside Pb. In our tests it moved some heavy elements' by next to nothing, and Bi's in Bi₂Se₃ by over half.", "We haven't compared a gradient at Pb1, Pb2, Pb3 and Pb4 with measurement, so the known error doesn't cover it.", "Our tests had no ²H. Where water or a CH₃, NH₃ or NH₄ group turns, a measured coupling is an average, and can be far smaller.", "The remaining notes are on the crystal's structure and ground state.", "The gap in r²SCAN+rVV10 is typically 20 to 30% too narrow, by our tests."], "caution": "Some of these results are doubtful; see the notes after them.", "values": {"sites": {"Pb1": {"Vzz_1e21_V_per_m2": -37.2, "asymmetry": 0.52}, "Pb2": {"Vzz_1e21_V_per_m2": -45.5, "asymmetry": 0.23}, "Pb3": {"Vzz_1e21_V_per_m2": -37.3, "asymmetry": 0.71}, "Pb4": {"Vzz_1e21_V_per_m2": -36.8, "asymmetry": 0.59}, "H1": {"Vzz_1e21_V_per_m2": 4.46, "asymmetry": 0.01, "isotope": "2H", "quadrupole_coupling_size_MHz": 0.308, "highest_NQR_line_MHz": 0.231}, "H2": {"Vzz_1e21_V_per_m2": 4.07, "asymmetry": 0.01, "isotope": "2H", "quadrupole_coupling_size_MHz": 0.281, "highest_NQR_line_MHz": 0.211}, "S": {"Vzz_1e21_V_per_m2": 1.0, "asymmetry": 0.87, "isotope": "33S", "quadrupole_coupling_size_MHz": 1.68, "highest_NQR_line_MHz": 0.937}, "O1": {"Vzz_1e21_V_per_m2": 11.5, "asymmetry": 0.2, "Vzz_axis": "towards a neighbouring H", "isotope": "17O", "quadrupole_coupling_size_MHz": 7.13, "highest_NQR_line_MHz": 2.12}, "O2": {"Vzz_1e21_V_per_m2": -1.47, "asymmetry": 0.56, "Vzz_axis": "at 52° to its shortest bond (to Pb)", "isotope": "17O", "quadrupole_coupling_size_MHz": 0.91, "highest_NQR_line_MHz": 0.259}, "O3": {"Vzz_1e21_V_per_m2": 13.0, "asymmetry": 0.06, "Vzz_axis": "towards a neighbouring S", "isotope": "17O", "quadrupole_coupling_size_MHz": 8.02, "highest_NQR_line_MHz": 2.4}, "O4": {"Vzz_1e21_V_per_m2": 1.12, "asymmetry": 0.75, "Vzz_axis": "at 20° to its shortest bond (to Pb)", "isotope": "17O", "quadrupole_coupling_size_MHz": 0.691, "highest_NQR_line_MHz": 0.191}, "O5": {"Vzz_1e21_V_per_m2": 13.1, "asymmetry": 0.03, "Vzz_axis": "towards a neighbouring S", "isotope": "17O", "quadrupole_coupling_size_MHz": 8.13, "highest_NQR_line_MHz": 2.44}, "O6": {"Vzz_1e21_V_per_m2": 13.0, "asymmetry": 0.06, "Vzz_axis": "towards a neighbouring S", "isotope": "17O", "quadrupole_coupling_size_MHz": 8.07, "highest_NQR_line_MHz": 2.42}, "O7": {"Vzz_1e21_V_per_m2": 10.4, "asymmetry": 0.13, "Vzz_axis": "towards a neighbouring H", "isotope": "17O", "quadrupole_coupling_size_MHz": 6.43, "highest_NQR_line_MHz": 1.92}, "O8": {"Vzz_1e21_V_per_m2": 13.2, "asymmetry": 0.03, "Vzz_axis": "towards a neighbouring S", "isotope": "17O", "quadrupole_coupling_size_MHz": 8.14, "highest_NQR_line_MHz": 2.44}}}, "structure": {"cell": {"a": 6.315, "b": 7.399, "c": 10.263, "alpha": 74.94, "beta": 79.34, "gamma": 87.71}, "sites": [["Pb", "2i", 0.1775, 0.0034, 0.1804], ["Pb", "2i", 0.2305, 0.4896, 0.1768], ["Pb", "2i", 0.2297, 0.6136, 0.5327], ["Pb", "2i", 0.2476, 0.117, 0.5059], ["H", "2i", 0.1339, 0.7127, 0.8367], ["H", "2i", 0.4585, 0.8387, 0.788], ["S", "2i", 0.2956, 0.2329, 0.8258], ["O", "2i", 0.041, 0.7446, 0.7692], ["O", "2i", 0.113, 0.8986, 0.414], ["O", "2i", 0.125, 0.3051, 0.7414], ["O", "2i", 0.1399, 0.4171, 0.407], ["O", "2i", 0.2639, 0.3135, 0.9453], ["O", "2i", 0.2785, 0.0262, 0.8693], ["O", "2i", 0.3998, 0.2025, 0.2475], ["O", "2i", 0.4901, 0.7092, 0.2617]], "relaxed_in": "r²SCAN+rVV10", "starting_structure": "a calculated one from the Materials Project"}, "ground_state": {"method": "r²SCAN+rVV10", "program": "dft", "energy_above_hull_meV_per_atom": 0, "magnetic_order": "none"}, "notes_on_the_results": {"notes": ["By Löwdin's projections, O5's p orbital along the axis of Vzz holds 1.45 electrons, and the two across it 1.78 each on average; O6's p orbital along the axis of Vzz holds 1.45 electrons, and the two across it 1.78 each on average; O8's p orbital along the axis of Vzz holds 1.44 electrons, and the two across it 1.78 each on average. These counts move charge from anions to cations, so they compare only between sites with like neighbours, and to about 0.03 electron. In our tests such counts followed large changes of a gradient, but not always those of about 10%.", "Where the asymmetry is near 1, Vzz's sign and axis say little."]}, "run_times": {"this_property": ["r²SCAN+rVV10 single point with electric field gradients (30 atoms, 96 k-points): 31 s on 16 vCPUs (AMD EPYC).", "r²SCAN+rVV10 single point (30 atoms, 96 k-points): 36 s on 16 vCPUs (AMD EPYC).", "Together these used 18 vCPU-minutes."]}}